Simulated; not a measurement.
{"formula": "Bi2HgPuO8", "space_group": "Cmmm", "property": "band gap", "method": {"name": "HSE06, without phonons or spin–orbit coupling", "program": "dft", "known_error": "In our tests HSE06 left no gap in two magnets that are measured to have one of about 1 eV or more."}, "notes": ["The calculation keeps the crystal's symmetry, so it could miss a gap that needs orbitals or charges to order, or atoms to pair.", "The remaining notes are on the crystal's structure and ground state.", "A partly filled 5f shell has several states in r²SCAN, and a calculation can end in one that is up to 0.1 eV per atom above the lowest, with another gap and another ranking of the magnetic orders.", "r²SCAN can give a metal moments that are too large, or that the real one lacks, and can choose the wrong order."], "caution": "The crystal's structure or ground state is in some doubt; see the notes after the results.", "values": {"band_gap_eV": 0.0}, "structure": {"cell": {"a": 6.895, "b": 7.2, "c": 7.334}, "sites": [["Bi", "4k", 0, 0, 0.2494], ["Hg", "2b", 0.5, 0, 0], ["Pu", "2c", 0.5, 0, 0.5], ["O", "4g", 0.199, 0, 0], ["O", "4h", 0.1982, 0, 0.5], ["O", "8n", 0, 0.3129, 0.3037]], "relaxed_in": "r²SCAN", "starting_structure": "a calculated one from the Alexandria database"}, "ground_state": {"method": "r²SCAN", "program": "dft", "energy_above_hull_meV_per_atom": 86, "band_gap_eV": 0.0, "band_gap_with_spin_orbit_eV": 0.0, "magnetic_order": "antiferromagnetic"}, "notes_on_the_results": {"notes": ["The remaining notes are on the crystal's structure and ground state.", "The ground state's moments on plutonium are the spins alone, without the orbital moments that spin–orbit coupling brings. The real moments on plutonium, and their order, may be quite different, or they may vanish.", "r²SCAN puts the filled 5f levels of plutonium too high and the empty ones too low, which can close a gap. Such salts are usually insulators, so the real crystal may well have a gap."]}, "run_times": {"this_property": ["HSE06 single point with band energies (24 atoms, 48 k-points, bands at 7 k-points, spin-polarised): 26 min on 16 vCPUs (Intel Xeon).", "HSE06 single point with band energies (24 atoms, 48 k-points, bands at 7 k-points, spin-polarised): 34 min on 32 vCPUs (Intel Xeon).", "PBEsol+U single point, 7 runs (24 atoms, 9 k-points, spin-polarised): 16 to 28 s each on 4 vCPUs (Intel Xeon), summing to 2.4 min.", "PBEsol+U search for the lowest filling of the orbitals (24 atoms, 9 k-points, spin-polarised, light settings): 79 s on 4 vCPUs (Intel Xeon).", "HSE06 single point (24 atoms, 48 k-points, spin-polarised): 46 min on 16 vCPUs (Intel Xeon).", "HSE06 single point with band energies, with its SCF unconverged, 2 runs (24 atoms, 48 k-points, bands at 7 k-points, spin-polarised): 2.9 to 6.0 min each on 32 vCPUs (Intel Xeon).", "Together these used 42 vCPU-hours."]}}